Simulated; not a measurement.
{"formula": "AgRu3O12", "space_group": "R3c", "property": "relaxed structure and formation energy", "method": {"name": "r²SCAN", "program": "dft", "known_error": "On oxides and halides in our tests, it missed measured formation enthalpies by 0.07 eV per atom and volumes by 1% on average. Its competing phases and elements may have used any of our builds. Put on one zero, their energies agreed within 0.13 meV per atom in nine of ten, but about one magnetic run in fifty ended in another state."}, "notes": ["The hull is built from a list of measured and predicted phases of these elements, in the same method. Most of those were relaxed by a learned potential and then loosely by DFT, which in a few left the potential's cell as it was.", "In our tests the cohesive energies of 22 transition metals missed by 0.4 eV per atom on average, and a compound carries its elements' errors in proportion.", "A label such as O1 counts that element's sites, in the structure's order.", "The formation energy is relative to fcc Ag, hcp Ru and O₂ molecules.", "Our list of phases has no other structure of this formula, so none was compared.", "r²SCAN can choose the wrong magnetic order, or give one to a crystal that really has none."], "caution": "Some of these results are doubtful; see the notes after them.", "values": {"formation_energy_eV_per_atom": -0.635, "energy_above_hull_meV_per_atom": 78, "cohesive_energy_eV_per_atom": 4.13, "band_gap_eV": 0.05, "gap_is_direct": true, "least_direct_gap_eV": 0.05, "density_g_per_cm3": 2.95, "volume_Å3_per_atom": 21.24, "magnetic_order": "ferromagnetic", "kind_of_order_is_decided_in_this_method": false, "net_moment_μB_per_formula_unit": 1.0, "dimensions_of_bonding": 3, "is_polar": true, "nearest_neighbours_Å": {"Ru–O": 1.69, "Ag–O": 2.28}, "neighbours": {"Ag": "6 O (3 at 2.28 and 3 at 2.31 Å) [AgO₆ octahedron, angles 85 to 96°]", "Ru": "4 O (2 at 1.69, 1 at 1.71 and 1 at 1.72 Å) [RuO₄ tetrahedron]", "O1": "1 Ru at 1.72 Å and 1 Ag at 2.28 Å (Ru–O–Ag 132°)", "O2": "1 Ru at 1.69 Å", "O3": "1 Ru at 1.71 Å and 1 Ag at 2.31 Å (Ru–O–Ag 142°)", "O4": "1 Ru at 1.69 Å"}, "shortest_distances_of_other_pairs_Å": {"Ag–Ru": 3.66}, "lowest_mixture_of_other_formulas": [{"formula": "AgRu3O8", "space_group": "Cmmm", "share_of_atoms": 0.75, "formation_energy_eV_per_atom": -0.941, "structure_is_from": "our own calculations"}, {"formula": "O2", "space_group": "C2/m", "share_of_atoms": 0.25, "formation_energy_eV_per_atom": -0.028, "structure_is_from": "the Materials Project"}], "energy_above_that_mixture_meV_per_atom": 78}, "structure": {"cell": {"a": 8.785, "c": 30.509}, "sites": [["Ag", "6a", 0, 0, 0], ["Ru", "18b", 0.0417, 0.3122, 0.085], ["O", "18b", 0.1114, 0.2565, 0.0382], ["O", "18b", 0.1503, 0.3836, 0.4038], ["O", "18b", 0.2163, 0.4311, 0.1191], ["O", "18b", 0.2255, 0.4315, 0.2777]], "relaxed_in": "r²SCAN", "before_relaxation": {"source": "a calculated one from the Alexandria database", "space_group": "R3c", "cell": {"a": 9.024, "c": 30.408}, "sites": [["Ag", "6a", 0, 0, 0], ["Ru", "18b", 0.0132, 0.3133, 0.0855], ["O", "18b", 0.0795, 0.2489, 0.0389], ["O", "18b", 0.177, 0.4096, 0.403], ["O", "18b", 0.1891, 0.4338, 0.1193], ["O", "18b", 0.1977, 0.3959, 0.2804]]}}, "notes_on_the_results": {"notes": ["DFT reaches this structure both by itself and after a learned potential has taken the relaxation's first steps. No distortion of lower symmetry was looked for, except any that an order of spins or orbitals brings, so the crystal may be unstable against one.", "Through its 6 O, Ag shares corners with 6 Ru. Through its 4 O, Ru shares corners with 2 Ag.", "The magnetic order is undecided, since a rougher run with opposed spins, which are slight within the atomic spheres, ended near or below parallel spins and wasn't followed up.", "The band gap is direct, at Γ. Both edges of the gap belong to the majority spin. The conduction bands are as low at the zone-boundary point k = (0, 0.5, 1), to within 0.01 eV. Here k is in the reciprocal axes of the conventional cell.", "In r²SCAN, a gap as narrow as this crystal's is often half the real one, or less."]}, "run_times": {"relaxation_and_ground_state": ["The learned potential PET-MAD, first guess at the structure, which DFT may not use (32 atoms): 25 s on 4 vCPUs (AMD EPYC).", "r²SCAN single point, 2 runs (32 atoms, 16 k-points, spin-polarised): 44 to 47 s each on 4 vCPUs (AMD EPYC).", "r²SCAN single point, 12 runs: from 10 s (32 atoms, 50 k-points, light settings) to 62 s (32 atoms, 196 k-points, spin-polarised) on 16 vCPUs (AMD EPYC), summing to 6.3 min.", "r²SCAN relaxation, 2 runs (32 atoms, spin-polarised): 37 s (25 k-points, 7 steps) and 2.3 min (108 k-points, 10 steps) on 16 vCPUs (AMD EPYC).", "r²SCAN single point with band energies, 2 runs (32 atoms, 196 k-points, spin-polarised): 75 s (bands at 9 k-points) and 1.7 min (bands at 51 k-points) on 16 vCPUs (AMD EPYC).", "Together these used 3.4 vCPU-hours."]}}